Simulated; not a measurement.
{"formula": "MgCuSb", "space_group": "F-43m", "property": "phonon-limited electrical resistivity", "method": {"name": "Harmonic phonons and their coupling to the electrons by linear response in PBEsol, with spin–orbit coupling, and then the Boltzmann equation, whose result our own script scales to the converged plasma energy", "program": "dft", "known_error": "In our tests on 16 heavy metals it gave 0.6 to 1.3 times the measured resistivities, and typically 0.85 times."}, "notes": ["The mesh of phonons stands for a supercell 13 Å wide. The electrons' smearing of 0.4 eV, with which the phonons were calculated, can hide a weak charge-density wave. For the sums over the Fermi surface, the phonons and their coupling were interpolated onto a much denser mesh.", "In our tests on 19 superconductors, which were without spin–orbit coupling, λ in PBEsol missed the value inferred from experiment by a factor of 1.4 on average.", "It's in PBEsol since the DFT code's linear response in r²SCAN doesn't take spin–orbit coupling."], "caution": "Some of these results are doubtful; see the notes after them.", "structure": {"cell": {"a": 6.186}, "sites": [["Mg", "4a", 0, 0, 0], ["Cu", "4c", 0.25, 0.25, 0.25], ["Sb", "4b", 0.5, 0.5, 0.5]], "relaxed_in": "r²SCAN", "starting_structure": "a measured one from the Crystallography Open Database"}, "values": {"resistivity_300K_microohm_cm": 20, "resistivity_rise_300K_percent_per_K": 0.36, "resistivity_77K_microohm_cm": 3.5, "resistivity_of_8nm_wire_along_best_of_three_axes_300K_microohm_cm": null, "current_weighted_mean_free_path_300K_nm": 23, "drude_lifetime_300K_fs": 32, "electronic_thermal_conductivity_by_wiedemann_franz_300K_W_per_m_K": 36, "plasma_energy_eV": 2.7, "root_mean_square_fermi_speed_1e6_m_per_s": 0.63, "states_of_both_spins_at_fermi_level_per_eV_per_atom": 0.14, "electron_phonon_coupling_lambda": 0.13, "transport_electron_phonon_coupling": 0.13, "phonon_energy_below_which_half_of_the_transport_coupling_lies_meV": 15, "phonon_energy_below_which_half_of_the_resistivity_at_77K_lies_meV": 12}, "ground_state": {"method": "r²SCAN", "program": "dft", "energy_above_hull_meV_per_atom": 0, "magnetic_order": "none"}, "notes_on_the_results": {"notes": ["The values aren't for the structure given, but for the one to which it relaxes again in PBEsol without spin–orbit coupling, where its volume is 1.2% smaller.", "In μΩ cm, the resistivity is 1207 times the transport coupling, λ_tr, over the square of the plasma energy in eV, times 0.96 for how fully 300 K excites the phonons, and times 1.00 for the rest: the current favours the states that scatter least, and the bands change within kT of the Fermi level. The rise with temperature and the value at 77 K are by Ziman's formula, which at 77 K lay 10 to 80% above the full Boltzmann equation in our tests.", "A square wire 8 nm wide along an edge of the cubic cell would have 55.4 μΩ cm, if its walls scatter every electron diffusely. That isn't converged, so it isn't among the values.", "The mean free path isn't scaled to the converged plasma energy, and its convergence with the mesh for the Fermi surface wasn't checked. With an eighth of the points on the mesh for the Fermi surface, the resistivity comes out 4% higher, and the wire's differs by 34%. The full mesh's density of states is within 3% of the converged one. The phonons' own mesh wasn't refined. The phonons were calculated directly at none of the wavevectors that would double the primitive cell, so an instability there could be missed."]}, "run_times": {"this_property": ["PBEsol single point (3 atoms, 6×6×6 k-mesh): 4 s on 4 vCPUs (AMD EPYC).", "PBEsol relaxation, 2 runs (3 atoms): 6 s (9×9×9 k-mesh, 4 steps) and 8 s (15×15×15 k-mesh, 3 steps) on 4 vCPUs (AMD EPYC).", "PBEsol+SOC DFPT electron–phonon coupling with its ground state, Boltzmann resistivity and Eliashberg equations (3 atoms, 9×9×9 k-mesh, 3×3×3 q-mesh, 22×22×22 fine k- and q-mesh): 7.0 min on 60 vCPUs (AMD EPYC).", "Together these used 7.0 vCPU-hours."]}}